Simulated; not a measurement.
{"material": "amorphous Hf₀.₆Si₀.₄O₂ on GaN", "family": "amorphous insulators on GaN and silicon carbide", "design": {"channel": "GaN", "host": "Hf", "guest": "Si", "share": 0.4, "nitrogen": 0}, "what": "one cell of amorphous Hf₀.₆Si₀.₄O₂", "formula": "Hf21O70Si14", "method": "Quenched from the melt with the learned potential PET-MAD, which also gave the vibrations, and relaxed with its cell in r²SCAN (our DFT code). The gap with vibrations is from one snapshot, so its difference from the gap at rest is noisy. A gap is at Γ. It passes over one filled level for every 20 anions, and up to as many empty ones that are spread over fewer than ten atoms. The optical permittivity is from r²SCAN in VASP.", "check_against_measurements": {"summary": "Barriers for holes were compared with 18 photoemission values from three groups, mostly of simple oxides on GaN. A change of insulator within one group's values was 0.63 eV off, against 1.03 eV for predicting no change, but among the metal oxides alone it was hardly better than predicting no change. Barriers for electrons failed the same check (1.6 eV off, no better than no change), and oxynitrides, the interface's own dipole and the other properties are unchecked.", "properties": {"barrier for holes": {"bar": "missed, with an error in a change of 0.63 eV, where 0.5 was allowed and predicting no change gives 1.03", "least_change_taken_as_resolved": "0.65 eV"}}, "failed": {"barrier for electrons": "an error in a change of 1.63 eV, against a bar of 0.50 and 1.60 for predicting no change"}}, "known_limit": "Against 12 measured cases on GaN and SiC, ten of this method's conduction edges were within about 0.8 eV, as often high as low. MgO's was about 3 eV too low, and that of an oxide of Al and Ti 1.5 eV too high. So a change in the barrier for electrons between insulators was no better than predicting none.", "caveats": ["By our own rule, a cell is partly crystallised if its cations' strongest Bragg peak is over half a perfect crystal's. Glassy ones have 0.15 to 0.4 of it, and some lie between.", "The hybrid's gaps of these glasses can miss those of real films by about 2 eV either way. Silica's is 9.9 eV against a measured 8.9 (Afanas'ev and Stesmans, 2000), and MgO's barriers on GaN are 2.3 eV for holes and 0.1 for electrons, against a measured 1.2 and 2.8 (Supardan and colleagues, 2019)."], "quench_ps": 13.8, "partly_crystallised": false, "density_g_cm3": 5.526, "optical_permittivity_zz": 2.969, "gap_ev": {"r2scan": 4.824, "hse06": 5.925, "dielectric_dependent_pbe0": 7.53, "dielectric_dependent_pbe0_with_vibrations": 7.202}, "cations": {"Hf": {"anions_around": 5.762, "median_bond_angstrom": 2.086}, "Si": {"anions_around": 4.071, "median_bond_angstrom": 1.627}}, "largest_force_left_ev_angstrom": 0.03, "structure_from_learned_potential": {"lattice_angstrom": [[11.737, 0.0, 0.0], [0.0, 11.737, 0.0], [0.0, 0.0, 11.737]], "sites_fractional": [["O", 0.2634, 0.6489, 0.0311], ["O", 0.363, 0.6073, 0.8339], ["O", 0.967, 0.249, 0.6863], ["O", 0.509, 0.1981, 0.2211], ["O", 0.6439, 0.7806, 0.0771], ["O", 0.5043, 0.9974, 0.1265], ["O", 0.4447, 0.0373, 0.6506], ["Si", 0.179, 0.6189, 0.132], ["Si", 0.3082, 0.6899, 0.5824], ["O", 0.3285, 0.2226, 0.6955], ["Hf", 0.5074, 0.5598, 0.7386], ["O", 0.0895, 0.2763, 0.1381], ["O", 0.2626, 0.1671, 0.0523], ["Si", 0.1789, 0.699, 0.3708], ["Si", 0.4742, 0.0646, 0.2412], ["O", 0.4242, 0.3342, 0.0664], ["Hf", 0.1803, 0.0718, 0.925], ["O", 0.9566, 0.8478, 0.0123], ["O", 0.8938, 0.0169, 0.8981], ["O", 0.6229, 0.0175, 0.8619], ["Hf", 0.228, 0.5086, 0.7975], ["Hf", 0.5817, 0.9204, 0.0078], ["Hf", 0.7429, 0.1236, 0.9412], ["O", 0.6919, 0.5837, 0.1578], ["O", 0.5638, 0.6001, 0.3729], ["O", 0.3796, 0.3099, 0.496], ["Hf", 0.9431, 0.6314, 0.7994], ["O", 0.9152, 0.0481, 0.2585], ["O", 0.853, 0.7422, 0.1643], ["O", 0.0976, 0.6021, 0.8411], ["Hf", 0.8134, 0.5182, 0.5769], ["O", 0.2485, 0.2731, 0.2835], ["O", 0.5428, 0.27, 0.6634], ["O", 0.1807, 0.4806, 0.1641], ["Si", 0.0539, 0.3012, 0.7798], ["O", 0.2123, 0.0491, 0.6224], ["Hf", 0.7064, 0.3757, 0.762], ["O", 0.9144, 0.0944, 0.4852], ["O", 0.2345, 0.3978, 0.9225], ["Hf", 0.0659, 0.3797, 0.2721], ["O", 0.3916, 0.4349, 0.3123], ["O", 0.316, 0.0467, 0.8314], ["O", 0.2504, 0.8097, 0.6147], ["Si", 0.6486, 0.7007, 0.4167], ["Hf", 0.1934, 0.1179, 0.2089], ["Hf", 0.4192, 0.681, 0.9746], ["Hf", 0.2138, 0.9305, 0.5009], ["O", 0.9875, 0.2462, 0.36], ["O", 0.9939, 0.3644, 0.8883], ["O", 0.8296, 0.5006, 0.755], ["Si", 0.9812, 0.1025, 0.366], ["O", 0.2947, 0.6714, 0.4449], ["Hf", 0.5948, 0.1082, 0.7115], ["Si", 0.3195, 0.084, 0.6993], ["O", 0.7276, 0.205, 0.7877], ["O", 0.9473, 0.4228, 0.4936], ["O", 0.6128, 0.3856, 0.1488], ["O", 0.8771, 0.6356, 0.9625], ["O", 0.7708, 0.4006, 0.9602], ["O", 0.755, 0.638, 0.4785], ["O", 0.9357, 0.431, 0.1828], ["O", 0.0986, 0.9369, 0.862], ["Si", 0.7172, 0.7194, 0.1754], ["Hf", 0.9149, 0.0144, 0.0959], ["O", 0.445, 0.8407, 0.9524], ["O", 0.0906, 0.0344, 0.0887], ["O", 0.875, 0.1835, 0.0483], ["O", 0.1221, 0.3982, 0.7017], ["O", 0.687, 0.7656, 0.3002], ["O", 0.1144, 0.0603, 0.3608], ["Hf", 0.0912, 0.5121, 0.5424], ["Si", 0.3071, 0.3541, 0.3854], ["O", 0.4355, 0.6665, 0.6266], ["O", 0.4837, 0.5701, 0.0924], ["O", 0.0843, 0.6002, 0.3979], ["O", 0.964, 0.6026, 0.6226], ["O", 0.2208, 0.5884, 0.6317], ["O", 0.3896, 0.4349, 0.6929], ["Si", 0.9354, 0.7141, 0.0588], ["O", 0.0506, 0.6573, 0.103], ["O", 0.5911, 0.7981, 0.4937], ["Hf", 0.9161, 0.3485, 0.0362], ["O", 0.7447, 0.9951, 0.0606], ["Si", 0.5393, 0.2716, 0.1089], ["O", 0.6552, 0.0363, 0.5828], ["O", 0.5755, 0.4237, 0.8564], ["O", 0.9265, 0.801, 0.7936], ["O", 0.5491, 0.0225, 0.3475], ["O", 0.1844, 0.4056, 0.4297], ["Hf", 0.525, 0.5067, 0.2429], ["Hf", 0.9036, 0.2581, 0.5363], ["Si", 0.9685, 0.9014, 0.8761], ["Hf", 0.5285, 0.952, 0.4958], ["O", 0.3367, 0.0518, 0.2538], ["Hf", 0.258, 0.3397, 0.0713], ["O", 0.1282, 0.8215, 0.4006], ["O", 0.222, 0.6894, 0.2411], ["O", 0.1209, 0.1958, 0.8365], ["O", 0.5766, 0.6314, 0.8923], ["O", 0.6144, 0.2043, 0.0164], ["Hf", 0.6406, 0.5095, 0.0011], ["O", 0.3667, 0.9336, 0.4539], ["Si", 0.412, 0.3116, 0.6334], ["O", 0.6442, 0.5084, 0.6524], ["O", 0.7664, 0.3418, 0.5875]]}, "structure_after_r2scan": {"lattice_angstrom": [[12.003, 0.44, -0.043], [0.44, 11.755, 0.016], [-0.043, 0.016, 11.221]], "sites_fractional": [["O", 0.2558, 0.604, 0.9825], ["O", 0.3615, 0.6395, 0.7998], ["O", 0.0416, 0.2529, 0.6946], ["O", 0.463, 0.2058, 0.2386], ["O", 0.6845, 0.7941, 0.0442], ["O", 0.503, 0.995, 0.1595], ["O", 0.4676, 0.0213, 0.6676], ["Si", 0.1838, 0.587, 0.1006], ["Si", 0.3241, 0.6788, 0.5537], ["O", 0.3409, 0.2048, 0.7265], ["Hf", 0.505, 0.5437, 0.7311], ["O", 0.0821, 0.2602, 0.1361], ["O", 0.2657, 0.1322, 0.0615], ["Si", 0.2101, 0.6958, 0.3338], ["Si", 0.4623, 0.07, 0.272], ["O", 0.3804, 0.3305, 0.0567], ["Hf", 0.1705, 0.0533, 0.9275], ["O", 0.95, 0.8547, 0.0189], ["O", 0.869, 0.0308, 0.9138], ["O", 0.6102, 0.0448, 0.891], ["Hf", 0.2259, 0.547, 0.792], ["Hf", 0.584, 0.9315, 0.0249], ["Hf", 0.7204, 0.1525, 0.9752], ["O", 0.7108, 0.5814, 0.112], ["O", 0.5482, 0.6079, 0.367], ["O", 0.3416, 0.2929, 0.5156], ["Hf", 0.9328, 0.6571, 0.7859], ["O", 0.9123, 0.0358, 0.2845], ["O", 0.8651, 0.7249, 0.1734], ["O", 0.0931, 0.6498, 0.8042], ["Hf", 0.8174, 0.5139, 0.5715], ["O", 0.2262, 0.2592, 0.2982], ["O", 0.5322, 0.2575, 0.6441], ["O", 0.1619, 0.455, 0.1306], ["Si", 0.0917, 0.3349, 0.7998], ["O", 0.2588, 0.0473, 0.5841], ["Hf", 0.7285, 0.3879, 0.7826], ["O", 0.9382, 0.0957, 0.5192], ["O", 0.2013, 0.397, 0.8793], ["Hf", 0.0597, 0.3652, 0.2823], ["O", 0.3681, 0.4184, 0.3271], ["O", 0.2943, 0.0126, 0.82], ["O", 0.2527, 0.7991, 0.5649], ["Si", 0.6506, 0.6865, 0.3978], ["Hf", 0.1855, 0.1075, 0.2154], ["Hf", 0.4128, 0.6957, 0.9578], ["Hf", 0.2628, 0.932, 0.4525], ["O", 0.9938, 0.2315, 0.3671], ["O", 0.9889, 0.3752, 0.8923], ["O", 0.8306, 0.5247, 0.759], ["Si", 0.9861, 0.0889, 0.3866], ["O", 0.326, 0.6489, 0.4074], ["Hf", 0.6048, 0.1154, 0.7202], ["Si", 0.3362, 0.0671, 0.6976], ["O", 0.7216, 0.2143, 0.8043], ["O", 0.9598, 0.427, 0.4857], ["O", 0.5398, 0.4149, 0.1744], ["O", 0.9117, 0.6379, 0.9614], ["O", 0.7609, 0.3916, 0.9713], ["O", 0.753, 0.5971, 0.4366], ["O", 0.9324, 0.4317, 0.1922], ["O", 0.0678, 0.9501, 0.8517], ["Si", 0.732, 0.7105, 0.1495], ["Hf", 0.9042, 0.0193, 0.1107], ["O", 0.4517, 0.8502, 0.9692], ["O", 0.0811, 0.0298, 0.0956], ["O", 0.8658, 0.1912, 0.0707], ["O", 0.1116, 0.4419, 0.6964], ["O", 0.6728, 0.7501, 0.2721], ["O", 0.1159, 0.0411, 0.3695], ["Hf", 0.0852, 0.539, 0.5362], ["Si", 0.2851, 0.3423, 0.395], ["O", 0.4494, 0.6478, 0.5967], ["O", 0.4695, 0.6069, 0.101], ["O", 0.1058, 0.638, 0.3907], ["O", 0.9447, 0.6219, 0.6008], ["O", 0.235, 0.5884, 0.6062], ["O", 0.385, 0.4266, 0.7054], ["Si", 0.9511, 0.7186, 0.0645], ["O", 0.0751, 0.6752, 0.1103], ["O", 0.6345, 0.7856, 0.4955], ["Hf", 0.9124, 0.3495, 0.0434], ["O", 0.7341, 0.0179, 0.0918], ["Si", 0.4923, 0.2918, 0.1335], ["O", 0.678, 0.021, 0.6078], ["O", 0.5778, 0.4184, 0.8557], ["O", 0.8942, 0.8241, 0.7908], ["O", 0.546, 0.0488, 0.3831], ["O", 0.1661, 0.4163, 0.423], ["Hf", 0.4357, 0.5525, 0.2679], ["Hf", 0.9463, 0.2614, 0.5579], ["Si", 0.9431, 0.9166, 0.8772], ["Hf", 0.5589, 0.9391, 0.5149], ["O", 0.3299, 0.0428, 0.2979], ["Hf", 0.2227, 0.3062, 0.0312], ["O", 0.2028, 0.8293, 0.3174], ["O", 0.2622, 0.6294, 0.2109], ["O", 0.1391, 0.2143, 0.8871], ["O", 0.5556, 0.6227, 0.8934], ["O", 0.5931, 0.2393, 0.0508], ["Hf", 0.6069, 0.4958, 0.0229], ["O", 0.4183, 0.8858, 0.4561], ["Si", 0.4012, 0.299, 0.6472], ["O", 0.6516, 0.4991, 0.6519], ["O", 0.8077, 0.3381, 0.6181]]}, "run_times": ["r²SCAN and HSE06 on the channel's crystal in our DFT code (4 atoms): 11 s on 16 vCPUs (Intel Xeon).", "melt, quench and vibrations of the glass with PET-MAD, 6 runs (105 atoms): 1,187 to 1,259 s each on 4 vCPUs (Intel Xeon).", "r²SCAN relaxation of the glass in our DFT code, 6 runs (105 atoms): 178 to 429 s each on 16 vCPUs (AMD EPYC, Intel Xeon).", "levels of the glass in our DFT code, once with HSE06 and twice with dielectric-dependent PBE0, 6 runs (105 atoms): 356 to 573 s each on 16 vCPUs (AMD EPYC, Intel Xeon).", "melt and quench of the insulator on the channel with PET-MAD, 10 runs (288 atoms): 1,500 to 2,247 s each on 16 vCPUs (AMD EPYC).", "r²SCAN relaxation of the stack in our DFT code, 10 runs (378 atoms): 423 to 1,807 s each on 16 vCPUs (AMD EPYC, Intel Xeon)."]}